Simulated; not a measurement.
{"formula": "HgCd2S3", "space_group": "Cmc2_1", "property": "doping limits", "method": {"name": "r²SCAN+rVV10 supercells of the charged native defects, at one k-point, corrected for their size, and set against HSE06's band edges", "program": "VASP 6.6.1, with our DFT code for the band edges and the permittivity, and pydefect 0.10.1 for the correction", "known_error": "Where two crystals' limits differed by 0.75 eV or more, the one with the lower value had reached the higher measured carrier density in 26 of 26 p-type pairs, mostly against three oxides, and 36 of 47 n-type ones, and in wide gaps the limits can be too hopeful by 0.7 eV or more."}, "notes": ["The limits are from vacancies of Hg, Cd and S; interstitial Hg, Cd and S; the antisites S on Hg, S on Cd, Hg on S and Cd on S. Net charges are in brackets, with any spin. With its electrons paired, each is taken at its usual charges, or, if it has none, at growing charges of both signs, up to one that is too great for it, and beyond 4 only as far as its ions' full charges lead. Unpaired electrons are tried where one of those states has a level for them. A listed state needn't be the defect's stable one anywhere in the gap, and at a high charge may include carriers that the host traps beside it. The supercell has 48 atoms, and its images lie 9.9 Å apart. There, at one mean-value k-point, away from Γ, VASP relaxed 63 defect structures with PBEsol, and then, with r²SCAN+rVV10, each defect's best at each charge that it held. A relaxation stops, often at its first step in the second functional, once it is predicted to gain under 4 meV more in the first or 8 meV in the second, and that gain is counted. One that runs out of steps may have up to 50 meV left. The size correction (after Kumagai and Oba) uses a static permittivity of 11.0 to 12.2 by axis.", "A limit is the Fermi level at which the first of these native defects costs nothing, and says nothing of whether a dopant dissolves or is shallow.", "The remaining notes are on the crystal's structure and ground state.", "Without spin–orbit coupling, a narrow gap in r²SCAN+rVV10 of a compound of Sb, Te, Hg or Tl can be too wide as well as too narrow."], "caution": "Some of these results are doubtful; see the notes after them.", "structure": {"cell": {"a": 12.447, "b": 7.189, "c": 6.767}, "sites": [["Hg", "4a", 0, 0.1678, 0], ["Cd", "8b", 0.1669, 0.3331, 0.4997], ["S", "4a", 0, 0.1683, 0.6216], ["S", "8b", 0.1679, 0.3351, 0.125]], "relaxed_in": "r²SCAN+rVV10", "starting_structure": "a calculated one from the Alexandria database"}, "values": {"host_band_gap_eV": 1.61, "p_type_limit_above_valence_band_eV": null, "n_type_limit_below_conduction_band_eV": -0.46, "growth_for_these_limits": "the best for each doping"}, "ground_state": {"method": "r²SCAN+rVV10", "program": "our DFT code", "energy_above_hull_meV_per_atom": 17, "magnetic_order": "none"}, "notes_on_the_results": {"notes": ["Aligned by the mean electrostatic potential, HSE06's valence-band top lies 0.36 eV below r²SCAN+rVV10's, and its conduction-band bottom 0.28 eV above r²SCAN+rVV10's, whose gap is 0.98 eV with the supercell's settings. These values leave out spin–orbit coupling, which narrows the ground state's gap by 0.02 eV. The chemical potentials are bounded by the crystal's competing phases, calculated in our DFT code with r²SCAN+rVV10 at 0 K. Any lower form of its own formula is ignored. These energies put the crystal 17 meV per atom above its competing phases of other formulas, which is within the functional's error, so it is taken as level with them, which narrows the chemical potentials' range or fixes them.", "p-type limit: not settled, since the whole cell rearranged around one form of Cd on S (4+), which might pin first. The structures that did settle put it at 0.16 eV or more, counted from the valence-band top into the gap. With the Fermi level at that value, interstitial Hg (2+) costs nothing. This is with chemical potentials, counted from the elements at 0 K, of −0.48 eV for Hg, −1.57 eV for Cd and 0.00 eV for S, in equilibrium with elemental S, solid CdS from the Materials Project and solid HgS from the Materials Project.", "In that growth, with the Fermi level at the valence-band top, the formation energies, in the order in which the donors would pin it, are −0.32 eV for interstitial Hg (2+), −0.11 eV for interstitial Cd (2+), 0.39 eV for the S vacancy (2+), 0.40 eV for Hg on S (2+), 1.58 eV for Cd on S (4+), 0.81 eV for S on Cd (2+), 1.03 eV for S on Hg (2+), 1.99 eV for Cd on S (2+), 1.10 eV for S on Cd (+, spin 1/2), 1.18 eV for S on Hg (+, spin 1/2), 1.87 eV for Hg on S (+, spin 1/2) and 3.30 eV for Cd on S (+, spin 1/2). Interstitial Hg (2+) has 2 S at 2.34 Å, and one Hg atom has moved 1.5 Å away from it.", "n-type limit: −0.46 eV, counted from the conduction-band bottom into the gap, and so inside the band. Only with the Fermi level there would the Cd vacancy (2−) cost nothing. This is with chemical potentials, counted from the elements at 0 K, of 0.00 eV for Hg, −1.09 eV for Cd and −0.48 eV for S, in equilibrium with elemental Hg, solid CdS from the Materials Project and solid HgS from the Materials Project.", "In that growth, with the Fermi level at the conduction-band bottom, the formation energies, in the order in which the acceptors would pin it, are 0.92 eV for the Cd vacancy (2−), 1.00 eV for the Hg vacancy (2−), 1.92 eV for the S vacancy (2−), 2.78 eV for interstitial S (2−), 2.79 eV for Hg on S (2−), 5.59 eV for Hg on S (4−), 1.67 eV for the S vacancy (−, spin 1/2), 3.77 eV for Cd on S (2−), 2.20 eV for the Cd vacancy (−, spin 1/2), 2.25 eV for the Hg vacancy (−, spin 1/2), 2.49 eV for interstitial S (−, spin 1/2), 2.63 eV for Hg on S (−, spin 1/2) and 3.41 eV for Cd on S (−, spin 1/2). Where a defect costs more at a greater charge, by these energies it never takes that charge with the Fermi level in the gap. For Cd on S (4−) there is only a rough estimate from PBEsol, by which it would pin the Fermi level later. Around the Cd vacancy (2−), its 4 nearest S (at first 2.53 Å away) move about 0.25 Å inwards.", "S on Hg (4+), S on Hg (3+), S on Cd (4+), S on Cd (3+), Hg on S (4+) and Hg on S (3+) are left out, since each doesn't hold that charge here, and takes electrons from the valence band or from distant atoms. Hg on S (3−) and Cd on S (3−) are left out, since each doesn't hold that charge here, and gives electrons to the conduction band or to distant atoms. Whether a defect holds a charge was tested only in PBEsol or r²SCAN, so a state that is left out might be held with the Fermi level between r²SCAN's band edge and HSE06's. The n-type limit lies beyond r²SCAN's own band edge, so such a state could pin the Fermi level sooner. A hole or an electron in a wide orbital that is made of a band's own states is taken to move with that band's edge from r²SCAN to HSE06. The formation energies above include that change, which is 0.36 eV for the Hg vacancy (−, spin 1/2) and 0.36 eV for the Cd vacancy (−, spin 1/2)."]}, "run_times": {"this_property": ["Our DFT code, r²SCAN single point, 2 runs (12 atoms): 9 s (36 k-points) and 24 s (128 k-points) on 4 vCPUs (AMD EPYC).", "Our DFT code, r²SCAN single point with band energies, 2 runs (12 atoms, 36 k-points): 11 s (bands at 4 k-points) and 29 s (bands at 55 k-points) on 4 vCPUs (AMD EPYC).", "Our DFT code, HSE06 single point (12 atoms, 64 k-points): 2.5 min on 16 vCPUs (Intel Xeon).", "Our DFT code, r²SCAN single point with band energies (12 atoms, 64 k-points, bands at 4 k-points): 25 s on 4 vCPUs (Intel Xeon).", "Our DFT code, r²SCAN DFPT Γ-point phonons, permittivity and Born charges with their ground state (12 atoms, 96 k-points, 336-point k-mesh for the density and further k-points of its own for the field's response): 4.8 min on 16 vCPUs (Intel Xeon).", "pydefect, finite-size charge corrections, 89 runs: 1 to 3 s each on 4 vCPUs, summing to 3.0 min.", "Its runs, timed or not, include those on the perfect crystal, and any on an element, but not those behind its hull of competing phases."]}}